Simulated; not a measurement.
{"formula": "CrRh2Te4", "space_group": "C2/m", "property": "relaxed structure and formation energy", "method": {"name": "r²SCAN", "program": "dft", "known_error": "On magnetic metals in our tests, it missed measured formation enthalpies by 0.08 eV per atom and volumes by 2% on average. Its competing phases and elements may have used any of our builds. Put on one zero, their energies agreed within 0.13 meV per atom in nine of ten, but about one magnetic run in fifty ended in another state."}, "notes": ["A learned potential took the relaxation's first steps, and DFT finished it. No distortion of lower symmetry was looked for, except any that an order of spins or orbitals brings, so the crystal may be unstable against one.", "The values with spin–orbit coupling rest on a further run, with no atom moved and the spins started along c. All the others leave it out.", "The hull is built from a list of measured and predicted phases of these elements, in the same method. Most of those were relaxed by a learned potential and then loosely by DFT, which in a few left the potential's cell as it was.", "In our tests the cohesive energies of 22 transition metals missed by 0.4 eV per atom on average, and a compound carries its elements' errors in proportion.", "The states at the Fermi level are averaged over about 0.1 eV.", "A label such as Te1 counts that element's sites, in the structure's order.", "Our list of phases has no other structure of this formula, so none was compared.", "A non-collinear magnetic order, of which none was calculated, may be lower.", "r²SCAN can give a metal moments that are too large, or that the real one lacks, and can choose the wrong order."], "values": {"formation_energy_eV_per_atom": -0.428, "energy_above_hull_meV_per_atom": 12, "cohesive_energy_eV_per_atom": 3.78, "band_gap_eV": 0.0, "states_at_fermi_level_per_eV_per_atom": 0.33, "unenhanced_sommerfeld_coefficient_mJ_per_K2_per_mol_of_atoms": 0.78, "density_g_per_cm3": 7.8, "volume_Å3_per_atom": 23.35, "magnetic_order": "antiferromagnetic", "kind_of_order_is_decided_in_this_method": true, "net_moment_μB_per_formula_unit": 0.0, "formation_energy_with_spin_orbit_eV_per_atom": -0.419, "band_gap_with_spin_orbit_eV": 0.0, "states_at_fermi_level_with_spin_orbit_per_eV_per_atom": 0.33, "dimensions_of_bonding": 3, "is_polar": false, "nearest_neighbours_Å": {"Rh–Te": 2.65, "Cr–Te": 2.79}, "neighbours": {"Cr": "6 Te (4 at 2.79 and 2 at 2.83 Å) and 2 Rh at 2.91 Å [CrTe₆ octahedron]", "Rh": "6 Te at 2.65 to 2.75 Å and 1 Cr at 2.91 Å [RhTe₆ octahedron, angles 81 to 99°]", "Te1": "3 Rh (2 at 2.65 and 1 at 2.66 Å) and 1 Cr at 2.83 Å", "Te2": "3 Rh (1 at 2.73 and 2 at 2.75 Å) and 2 Cr at 2.79 Å"}, "shortest_distances_of_other_pairs_Å": {"Rh–Rh": 3.93}, "lowest_mixture_of_other_formulas": [{"formula": "Rh3Te4", "space_group": "C2/m", "share_of_atoms": 0.667, "formation_energy_eV_per_atom": -0.429, "structure_is_from": "the Materials Project"}, {"formula": "Cr3Te4", "space_group": "C2/m", "share_of_atoms": 0.333, "formation_energy_eV_per_atom": -0.462, "structure_is_from": "the Materials Project"}], "energy_above_that_mixture_meV_per_atom": 12}, "structure": {"cell": {"a": 13.431, "b": 4.037, "c": 7.032, "beta": 120.96}, "sites": [["Cr", "2a", 0, 0, 0], ["Rh", "4i", 0.2529, 0, 0.2632], ["Te", "4i", 0.1334, 0, 0.4688], ["Te", "4i", 0.3666, 0, 0.0343]], "relaxed_in": "r²SCAN", "before_relaxation": {"source": "a calculated one from the Materials Project", "space_group": "C2/m", "cell": {"a": 13.157, "b": 4.103, "c": 7.07, "beta": 121.89}, "sites": [["Cr", "2a", 0, 0, 0], ["Rh", "4i", 0.2533, 0, 0.2627], ["Te", "4i", 0.1295, 0, 0.466], ["Te", "4i", 0.3678, 0, 0.0349]]}}, "notes_on_the_results": {"notes": ["Through its 6 Te, Cr shares faces with 2 Rh, edges with 2 Cr, and corners with 12 Rh. Through its 6 Te, Rh shares a face with 1 Cr, edges with 6 Rh, and corners with 6 Cr.", "The formation energy is relative to antiferromagnetic bcc Cr, fcc Rh and trigonal Te.", "The relaxed crystal is itself among the listed phases, one from the Materials Project, and the Materials Project or the COD lists a sample in its space group."]}, "run_times": {"relaxation_and_ground_state": ["r²SCAN single point (7 atoms, 60 k-points, spin-polarised): 10 s on 4 vCPUs (AMD EPYC).", "r²SCAN single point, 12 runs (spin-polarised): from 7 s (7 atoms, 360 k-points, light settings) to 32 s (7 atoms, 560 k-points) on 16 vCPUs, summing to 3.0 min.", "r²SCAN relaxation, 2 runs (spin-polarised): 11 s (7 atoms, 240 k-points, 6 steps) and 21 s (14 atoms, 135 k-points, 5 steps) on 16 vCPUs (AMD EPYC).", "r²SCAN single point with band energies (14 atoms, 288 k-points, bands at 232 k-points, spin-polarised): 59 s on 16 vCPUs (AMD EPYC).", "r²SCAN single point with density of states (14 atoms, 64 k-points, 512-point k-mesh for the density of states, spin-polarised): 31 s on 16 vCPUs (AMD EPYC).", "r²SCAN+SOC single point with density of states (14 atoms, 64 k-points, 512-point k-mesh for the density of states): 10 min on 16 vCPUs (AMD EPYC).", "Together these used 4.0 vCPU-hours."]}}